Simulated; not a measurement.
{"material": "amorphous Sb₂₅As₁₄Se₆₁", "nominal_atomic_percent": {"As": 14.0, "Sb": 25.0, "Se": 61.0}, "how_its_cells_were_made": "A learned potential (a NEP) cooled 6 melts of about 100 atoms (starting temperature 1200 K) at 0.7 K/ps, under 0.3 GPa, and another, PET-MAD, annealed them. VASP, in r²SCAN+rVV10 without spin, then relaxed each glass's atoms and volume at 0 K. The melts were cooled under a load, which was chosen to bring six trial glasses near their measured densities. So fast a quench leaves more disorder than a real glass has, and the composition may really crystallise or unmix.", "cells": 6, "density": {"method": "The volume that VASP's r²SCAN+rVV10 gave after the learned potential's quench.", "known_error": "It was about 4% under the measured density in 32 chalcogenide glasses and films.", "g_per_cm3": 4.95}, "thermal_conductivity": {"method": "Calculated by the harmonic theory of Allen and Feldman, in r²SCAN+rVV10 without spin, by our plane-wave PAW DFT code. That relaxed each cell's atoms again at its volume, to 0.003 eV/Å, and found its force constants by perturbation theory, at 300 eV and Γ. They were interpolated to 4×4×4 wavevectors, with the long-ranged forces of the Born charges. Those forces are left out in cells 1, 2 and 3, where the filled and empty levels at that k-point, which may be a defect's, lie within 0.5 eV, and the levels there are smeared by 0.05 eV. A mode's diffusivity sums its couplings to the others by the heat flux, and we gave that sum's delta function a Gaussian's standard deviation of 0.33 to 0.36 meV, which is four spacings of the lower half of the modes. The modes have Bose–Einstein statistics, and the structure is frozen at every temperature. Anharmonicity, the long free paths of sound waves, any electrons' heat and a film's interfaces are left out.", "known_error": "It usually reads low, and it failed its check on changes. For about 35 chalcogenide glasses and films at room temperature, it gave a median of about 0.75 of the measured value, and 0.6 to 1.15 for eight in ten. Most bulk selenides read about 0.7, as did Ge₂Sb₂Te₅, the best-measured film, while one laboratory's films and two Te-rich glasses mostly read high. It followed the changes among bulk Ge–Ga–Se glasses, but among like tellurides it did worse than assuming none. Other temperatures are unchecked, and many such glasses soften or crystallise below 600 K.", "numerical_tests": "In tests on about ten chalcogenide cells, another k-point moved the value at 300 K by up to 4%, and the recommended 500 eV by about 1% at most. Leaving out the Born charges' forces lowered it by 2 to 6%. VASP's force constants, with our own sum, gave 7% more in one cell. Twice the atoms moved GeSe₂'s by −1 ± 3%.", "cautions": ["Some of these results are doubtful; see the notes after them."], "at_300_k_w_per_m_k": 0.162, "its_standard_error_over_the_cells": 0.004, "by_cell_at_300_k_w_per_m_k": {"1": 0.17, "2": 0.147, "3": 0.167, "4": 0.157, "5": 0.162, "6": 0.168}, "thermal_diffusivity_at_300_k_mm2_per_s": 0.122, "by_temperature_w_per_m_k": {"100 K": 0.147, "150 K": 0.156, "200 K": 0.159, "250 K": 0.161, "300 K": 0.162, "400 K": 0.163, "500 K": 0.164, "600 K": 0.164}, "notes_on_the_results": {"cautions": ["In cells 2, 5 and 6, some interpolated modes away from Γ are imaginary, and are left out.", "In cell 1, halving or doubling the Gaussian changes the value at 100 K by 11%."]}}, "minimum_thermal_conductivity": {"method": "Cahill and Pohl's formula, for comparison, with the speeds of sound from Voigt's averages of VASP's r²SCAN+rVV10 elastic constants. For those a learned potential proposed how the ions follow a strain.", "known_error": "It reads high. For about 35 chalcogenides, the value at 300 K was a median 1.3 times the measured one, and 1.1 to 2.1 for eight in ten. Such cells' Young's moduli average about 14% under the measured ones, so the speeds are probably a little low.", "longitudinal_and_transverse_speeds_km_per_s": [2.22, 1.15], "at_300_k_w_per_m_k": 0.26, "at_high_temperature_w_per_m_k": 0.26}, "thermodynamics": {"method": "Our harmonic sums over the same r²SCAN+rVV10 modes of our DFT code, at constant volume.", "known_error": "They weren't checked against measurements. They leave out anharmonicity, expansion, the glass transition and the configurational entropy.", "heat_capacity_j_per_g_k": {"100 K": 0.209, "150 K": 0.242, "200 K": 0.257, "250 K": 0.264, "300 K": 0.269, "400 K": 0.274, "500 K": 0.276, "600 K": 0.277}, "vibrational_entropy_at_300_k_j_per_k_and_mole_of_atoms": 44.1, "zero_point_energy_mev_per_atom": 23.2}, "vibrations": {"method": "Our sums over the same harmonic r²SCAN+rVV10 modes and Allen–Feldman diffusivities of our DFT code, with the cells pooled. A participation ratio is 1 where all atoms share a mode's energy equally.", "known_error": "They weren't checked against measurements. In four cells of various glasses, VASP's wavenumbers agreed within about 5 cm⁻¹ (root mean square). So small a cell describes the lowest band poorly, and overstates a localised mode's participation ratio.", "columns": ["per cent of the modes", "their mean diffusivity in mm²/s", "per cent of the conductivity at 300 K", "their mean participation ratio at Γ", "per cent of the infrared intensity at Γ, by the Born charges of cells 4, 5 and 6"], "by_wavenumber_per_cm": {"0 to 20": [3.1, 0.498, 13.4, 0.42, 0.3], "20 to 40": [9.7, 0.283, 23.5, 0.49, 1.9], "40 to 60": [11.8, 0.195, 19.6, 0.49, 3.0], "60 to 80": [12.0, 0.15, 15.2, 0.46, 4.8], "80 to 100": [10.8, 0.108, 9.8, 0.41, 6.0], "100 to 120": [8.2, 0.079, 5.4, 0.34, 7.4], "120 to 140": [5.2, 0.043, 1.9, 0.18, 7.3], "140 to 160": [2.7, 0.032, 0.7, 0.11, 10.4], "160 to 180": [5.1, 0.047, 1.9, 0.16, 16.8], "180 to 200": [8.3, 0.054, 3.6, 0.24, 18.7], "200 to 220": [9.0, 0.047, 3.3, 0.23, 10.1], "220 to 240": [6.4, 0.023, 1.1, 0.14, 6.0], "240 to 260": [4.7, 0.013, 0.5, 0.08, 3.8], "260 to 280": [2.7, 0.007, 0.1, 0.06, 2.7], "280 to 300": [0.2, 0.001, 0.0, 0.03, 0.6]}}, "run_times": ["r²SCAN+rVV10 relaxation, perturbation theory and Allen–Feldman sums in our DFT code, 3 runs (98 to 102 atoms): 952 to 1,096 s each on 16 vCPUs (AMD EPYC).", "r²SCAN+rVV10 relaxation, perturbation theory with a field and Allen–Feldman sums in our DFT code, 3 runs (98 to 102 atoms): 1,113 to 1,586 s each on 16 vCPUs (AMD EPYC)."]}